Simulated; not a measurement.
{"formula": "HfNiZn2", "space_group": "Cmcm", "property": "plasma frequency and Fermi velocity", "method": {"name": "r²SCAN", "program": "The DFT code and BoltzTraP2 26.3.1", "known_error": "In our tests on 28 metals, its plasma frequencies missed the measured ones by 13% in the median and were mostly too high, most of all in the magnets Fe and FeSn, at 1.7 and 2.6 times the measured."}, "notes": ["BoltzTraP2 interpolated the bands from 1980 irreducible k-points. The sums over the Fermi surface are at 300 K, without spin–orbit coupling. The plasma frequency is Drude's, unscreened. All electrons are taken to have one mean free path λ, which isn't calculated. Correlations that make electrons heavier are left out."], "values": {"plasma_frequency_eV": 4.38, "rms_fermi_velocity_1e5_m_per_s": 4.64, "resistivity_times_mean_free_path_1e-16_ohm_m2": 12.6, "lowest_plasma_frequency_eV": 4.15, "highest_plasma_frequency_eV": 4.59, "resistivity_times_mean_free_path_along_best_axis_1e-16_ohm_m2": 11.9, "resistivity_times_mean_free_path_along_worst_axis_1e-16_ohm_m2": 13.3}, "structure": {"cell": {"a": 3.96, "b": 8.912, "c": 6.692}, "sites": [["Hf", "4c", 0, 0.0719, 0.25], ["Ni", "4c", 0, 0.7824, 0.25], ["Zn", "8f", 0, 0.3631, 0.0546]], "relaxed_in": "r²SCAN", "starting_structure": "a calculated one from the Alexandria database"}, "ground_state": {"method": "r²SCAN", "program": "dft", "energy_above_hull_meV_per_atom": 34, "magnetic_order": "none"}, "notes_on_the_results": {"notes": ["The plasma frequency is 4.59 eV along a, 4.39 along b and 4.15 along c, with a root mean square of 4.38. On their own k-mesh, these sums have 0.50 states per eV and atom at the Fermi level.", "The resistivity times λ is 11.9 × 10⁻¹⁶ Ω m² along a, 12.6 along b and 13.3 along c, with a harmonic mean of 12.6."]}, "run_times": {"this_property": ["r²SCAN single point with band energies (8 atoms, 400 k-points, bands at 144 k-points): 21 s on 4 vCPUs (AMD EPYC).", "r²SCAN single point with band energies, 6 runs (8 atoms, 400 k-points): from 10 s (bands at 283 k-points) to 28 s (bands at 1,980 k-points) on 16 vCPUs (AMD EPYC), summing to 89 s.", "BoltzTraP2, band interpolation and Boltzmann transport, 4 runs (8 atoms, 6 bands): from 5 s (144 irreducible k-points) to 20 s (1,980 irreducible k-points) on 4 vCPUs (AMD EPYC), summing to 38 s.", "Together these used 28 vCPU-minutes."]}}